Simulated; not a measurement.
{"formula": "Zn3V9O16", "space_group": "C2", "property": "relaxed structure and formation energy", "method": {"name": "r²SCAN+U (U = 1 eV on V)", "program": "dft", "known_error": "On oxides and halides with a U in our tests, it missed measured formation enthalpies by 0.03 eV per atom and volumes by 1% on average. Its competing phases and elements may have used one too. Put on one zero, their energies agreed within 0.13 meV per atom in nine of ten, but about one magnetic run in fifty ended in another state."}, "notes": ["A learned potential took the relaxation's first steps, and DFT finished it. No distortion of lower symmetry was looked for, except any that an order of spins or orbitals brings, so the crystal may be unstable against one.", "The hull is built from a list of measured and predicted phases of these elements, in the same method. Most of those were relaxed by a learned potential and then loosely by DFT, which in a few left the potential's cell as it was.", "The energies of the metals with a U, and of O₂, F₂ and Cl₂, each have a shift that is fitted to measured formation enthalpies.", "A label such as Zn1 counts that element's sites, in the structure's order.", "The formation energy is relative to hcp Zn, V's fitted energy and O₂'s fitted energy.", "Its gap is called direct or indirect in the zone of the magnetic cell, which is twice as large as the crystal's primitive cell and folds its bands.", "In our tests on oxides, the gap in r²SCAN with a U missed measured ones by 0.5 eV on average, and was about as often too wide as too narrow.", "r²SCAN+U can choose the wrong magnetic order, or give one to a crystal that really has none.", "With a U, an order of the d orbitals can distort a crystal far more than it really does."], "caution": "Some of these results are doubtful; see the notes after them.", "values": {"formation_energy_eV_per_atom": -2.355, "energy_above_hull_meV_per_atom": 6, "band_gap_eV": 0.74, "gap_is_direct": false, "least_direct_gap_eV": 0.81, "density_g_per_cm3": 5.06, "volume_Å3_per_atom": 10.67, "magnetic_order": "antiferromagnetic", "kind_of_order_is_decided_in_this_method": true, "net_moment_μB_per_formula_unit": 0.0, "dimensions_of_bonding": 3, "is_polar": true, "nearest_neighbours_Å": {"V–O": 1.91, "Zn–O": 1.95}, "neighbours": {"Zn1 and Zn2": "4 O at 1.95 to 1.98 Å [ZnO₄ tetrahedron]", "V1": "4 O at 1.91 Å [VO₄ tetrahedron]", "V2": "6 O at 2.02 to 2.09 Å [VO₆ octahedron, angles 84 to 96°]", "V3, V4 and V5": "6 O at 1.98 to 2.09 Å [VO₆ octahedron, angles 83 to 96°]", "O1, O2, O3, O4, O6 and O7": "1 Zn at 1.95 to 1.98 Å and 3 V at 1.98 to 2.08 Å", "O5 and O8": "4 V at 1.91 to 2.09 Å"}, "shortest_distances_of_other_pairs_Å": {"V–V": 2.82, "Zn–V": 3.46, "Zn–Zn": 3.61}, "lowest_mixture_of_other_formulas": [{"formula": "ZnV2O4", "space_group": "I4_1/a", "share_of_atoms": 0.625, "formation_energy_eV_per_atom": -2.34, "structure_is_from": "the Materials Project"}, {"formula": "V2O3", "space_group": "C2/c", "share_of_atoms": 0.357, "formation_energy_eV_per_atom": -2.517, "structure_is_from": "the Materials Project"}, {"formula": "Zn", "share_of_atoms": 0.018}], "energy_above_that_mixture_meV_per_atom": 6}, "structure": {"cell": {"a": 8.479, "b": 8.405, "c": 8.384, "beta": 90.53}, "sites": [["Zn", "2a", 0, 0, 0], ["Zn", "4c", 0.2451, 0.752, 0.7521], ["V", "2b", 0, 0.5093, 0.5], ["V", "4c", 0.1174, 0.1272, 0.62], ["V", "4c", 0.123, 0.3736, 0.8737], ["V", "4c", 0.1266, 0.6245, 0.1244], ["V", "4c", 0.1274, 0.8769, 0.3746], ["O", "4c", 0.1094, 0.613, 0.8805], ["O", "4c", 0.1142, 0.8808, 0.6099], ["O", "4c", 0.1209, 0.1128, 0.3777], ["O", "4c", 0.1206, 0.3862, 0.1115], ["O", "4c", 0.1267, 0.3749, 0.6329], ["O", "4c", 0.1326, 0.8621, 0.1366], ["O", "4c", 0.1368, 0.1357, 0.867], ["O", "4c", 0.1371, 0.6346, 0.3704]], "relaxed_in": "r²SCAN+U (U = 1 eV on V)", "before_relaxation": {"source": "a guess, made by putting other elements into another crystal's structure, and relaxing or resizing it with learned potentials", "space_group": "P-4m2", "cell": {"a": 5.94, "c": 8.427}, "sites": [["Zn", "1a", 0, 0, 0], ["Zn", "2g", 0, 0.5, 0.2446], ["V", "1c", 0.5, 0.5, 0.5], ["V", "4j", 0.2443, 0, 0.3781], ["V", "4k", 0.2478, 0.5, 0.875], ["O", "4j", 0.2347, 0, 0.6164], ["O", "4j", 0.2679, 0, 0.1375], ["O", "4k", 0.2345, 0.5, 0.63], ["O", "4k", 0.2713, 0.5, 0.1155]]}}, "notes_on_the_results": {"notes": ["The crystal's relaxation began in space group P-4m2 with 28 atoms in the primitive cell, and didn't keep that symmetry.", "Through its 4 O, each Zn shares corners with 12 V. Through its 4 O, V1 shares corners with 12 V (V–O–V 121 to 125°). Through their 6 O, V2 and V5 each share edges with 6 V, and corners with 4 Zn and 2 V (V–O–V 121 to 125°). Through their 6 O, V3 and V4 each share edges with 6 V, and corners with 5 Zn and 1 V (V–O–V 122 to 125°).", "No other structure of this formula was found to lie lower.", "Occupations of the d shells' natural orbitals, out of 1 for each spin, with U = 1 eV on V: V1, majority 0.98, 0.97, 0.22 × 2, 0.21 and minority 0.17 × 2, 0.16, 0.09, 0.08; V5, majority 0.98, 0.97, 0.28, 0.22, 0.14 and minority 0.23, 0.21, 0.12, 0.09, 0.08; V2, majority 0.97, 0.93, 0.55, 0.22, 0.20 and minority 0.19, 0.18, 0.07 × 2, 0.06; V4, majority 0.98, 0.96, 0.27, 0.22, 0.15 and minority 0.23, 0.21, 0.11, 0.08 × 2. Other sites are left out.", "The electrons with a U may settle in several states, and this is the lowest that a search found in this cell. The orbitals with a U have less symmetry than the starting structure, and the atoms were free to follow."]}, "run_times": {"relaxation_and_ground_state": ["The learned potential PET-OMat, first guess at the structure, which DFT may not use (28 atoms): 10 s on 4 vCPUs (AMD EPYC).", "r²SCAN+U single point (28 atoms, 36 k-points, spin-polarised): 51 s on 4 vCPUs (AMD EPYC).", "r²SCAN+U single point, 74 runs: from 15 s (28 atoms, 64 k-points, light settings) to 5.2 min (28 atoms, 64 k-points, spin-polarised, light settings) on 16 vCPUs (AMD EPYC), summing to 1.8 h.", "r²SCAN+U search for the lowest filling of the orbitals, 2 runs (28 atoms, 8 k-points, spin-polarised, light settings): 12 to 30 min each on 4 vCPUs (AMD EPYC).", "r²SCAN+U search for the lowest filling of the orbitals (56 atoms, 9 k-points, spin-polarised, light settings): 81 s on 16 vCPUs (AMD EPYC).", "r²SCAN+U relaxation, 12 runs (spin-polarised): from 2.0 min (28 atoms, 140 k-points, 2 steps) to 7.8 min (28 atoms, 64 k-points, 11 steps) on 16 vCPUs (AMD EPYC), summing to 56 min.", "r²SCAN+U single point with band energies, 2 runs (56 atoms, 80 k-points, spin-polarised): 3.6 min (bands at 20 k-points) and 5.1 min (bands at 78 k-points) on 16 vCPUs (AMD EPYC).", "Together these used 49 vCPU-hours."]}}